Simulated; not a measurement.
{"formula": "Pb5Ge3O11", "space_group": "P3", "property": "the elastic constants, and the bulk, shear and Young's moduli", "method": {"name": "small strains, starting from the crystal as relaxed in PBEsol", "program": "our DFT code", "run_in": "PBEsol", "as_run": ["Our DFT code strained the relaxed crystal, in PBEsol."], "in_general": "The cell is strained slightly along each independent direction, its atoms are relaxed, and the elastic constants are read from the stresses, in the ground state's own method and magnetic order. The moduli are Hill's means for a dense polycrystal at 0 K. They say how a perfect crystal gives at first, and nothing of when it yields or breaks. Our DFT code, VASP or ABINIT gives the forces and stresses, and our own scripts fit the constants to them. Outside our DFT code they also relax the atoms, and they correct VASP's stress for its cutoff."}, "notes": ["Our DFT code strained the relaxed crystal, in PBEsol."], "values": {"bulk_modulus_in_GPa": 37, "shear_modulus_in_GPa": 21, "Young's_modulus_in_GPa": 53}, "structure": {"cell": {"a": 10.247, "c": 10.693}, "sites": [["Pb", "1a", 0, 0, 0], ["Pb", "1a", 0, 0, 0.3281], ["Pb", "1a", 0, 0, 0.6523], ["Pb", "1b", "1/3", "2/3", 0.3251], ["Pb", "1b", "1/3", "2/3", 0.665], ["Pb", "1b", "1/3", "2/3", 0.9913], ["Pb", "3d", 0.3916, 0.0598, 0.5101], ["Pb", "3d", 0.4072, 0.0793, 0.1466], ["Pb", "3d", 0.4112, 0.3398, 0.8472], ["Ge", "3d", 0.0548, 0.7138, 0.171], ["Ge", "3d", 0.0498, 0.3254, 0.8339], ["Ge", "3d", 0.0603, 0.7045, 0.4752], ["O", "3d", 0.0217, 0.617, 0.3208], ["O", "3d", 0.0831, 0.8357, 0.8713], ["O", "3d", 0.1509, 0.5247, 0.8307], ["O", "3d", 0.1726, 0.4249, 0.1589], ["O", "3d", 0.1728, 0.1628, 0.4898], ["O", "3d", 0.1921, 0.1442, 0.1638], ["O", "3d", 0.1974, 0.4589, 0.4802], ["O", "3d", 0.2854, 0.0437, 0.693], ["O", "3d", 0.3609, 0.0988, 0.9445], ["O", "3d", 0.4333, 0.4207, 0.0607], ["O", "3d", 0.4401, 0.4271, 0.5862]], "relaxed_in": "PBEsol", "starting_structure": "a measured one from the Crystallography Open Database"}, "notes_on_the_results": {"notes": ["Elastic constants in GPa (atoms relaxed under strains of about 1%, x along a and y in the plane of a and b): C₁₁ = 65.4, C₁₂ = 26.3, C₁₃ = 16.8, C₃₃ = 82.8, C₄₄ = 18.6, C₁₄ = 0.1, C₁₅ = −1.5.", "A polycrystal, by Hill's mean: bulk modulus 37.0 GPa, shear modulus 21.1 GPa, Young's modulus 53.2 GPa, Poisson's ratio 0.26."]}, "run_times": {"this_calculation": ["Our DFT code, PBEsol relaxation in a fixed cell for the elastic constants, 5 runs (57 atoms, 3×3×3 k-mesh): from 80 s (4 steps) to 7.3 min (7 steps) on 16 vCPUs, summing to 21 min."]}}